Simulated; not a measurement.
{"formula": "BaB2C2", "space_group": "P4/mbm", "property": "optical response and colour of a metal", "method": {"name": "r²SCAN", "program": "dft", "known_error": "In our tests on 21 metals, its reflectance near 633 nm missed the measured one by 4 percentage points in the median, but by 19 to 28 in copper, TiN and AuAl₂, and in an earlier test by 38 in VN."}, "notes": ["The spectrum is that of independent particles, without local fields or spin–orbit coupling. The free electrons' damping isn't calculated, but taken as 0.1 eV. The transitions between bands are smeared by 0.1 eV, and their lifetimes, which would smooth peaks and dips, are left out.", "A reflectance is a flat surface's at normal incidence, and the colour is that of its mirror reflection in daylight. They and ε are means over polarisations. The film is free-standing and has that mean ε, and the sunlight is AM1.5G. The sphere is far smaller than the wavelength, and a value for a range is a mean over photon energy. The dip is the lowest clear local minimum from 390 to 750 nm, and its place is only rough."], "caution": "Some of these results are doubtful; see the notes after them.", "values": {"unscreened_plasma_energy_of_free_electrons_eV": null, "polarisation_of_plasmon_and_onset": "none, as they are those of the mean ε", "lowest_plasmon_eV": null, "interband_onset_eV": null, "reflectance_percent": {"450 nm": 20, "550 nm": 23, "633 nm": 28, "650 nm": 30}, "permittivity_at_633_nm": {"ε1": 3.3, "ε2": 4.5}, "dip_in_reflectance": {"wavelength_nm": 420, "reflectance_percent": 20}, "interband_ε2": {"0.5 eV": 5.4, "0.75 eV": 7.3, "1 eV": 12, "1.25 eV": 13, "1.5 eV": 9.3, "2 eV": 4.3, "3 eV": 3.5, "5 eV": 3.6}, "colour_CIELAB": {"L*": 56, "a*": 3, "b*": 6, "C*": 7}, "sunlight_absorbed_by_an_opaque_piece_percent": 69, "daylight_through_a_10_nm_film_percent": 64, "width_of_hyperbolic_range_eV": 0.0, "absorption_of_a_small_sphere_in_water_um2_per_um3": {"400 to 700 nm": 15, "700 to 1350 nm": 6.1}, "mean_interband_ε2_from_800_to_2500_nm": 9.8}, "structure": {"cell": {"a": 5.423, "c": 4.523}, "sites": [["Ba", "2a", 0, 0, 0], ["B", "4h", 0.1403, 0.6403, 0.5], ["C", "4h", 0.3427, 0.8427, 0.5]], "relaxed_in": "r²SCAN", "starting_structure": "a calculated one from the Alexandria database"}, "ground_state": {"method": "r²SCAN", "program": "dft", "energy_above_hull_meV_per_atom": 32, "magnetic_order": "none"}, "notes_on_the_results": {"notes": ["In this method it is a semimetal, whose few free carriers depend on how the Fermi level is smeared. Their plasma energy comes out about 0.6 eV (0.7 across c and 0.6 along c), which is too rough to count as a value, and the plasmon gets none either.", "Up to 8 eV, the mean ε₂ of the transitions between bands has local peaks of 13 at 1.2 eV and 5.8 at 3.9 eV. It is already over 1 at 0.3 eV, the lowest energy that is looked at, so no onset is given.", "At 633 nm, depending on the polarisation, it reflects 30% across c and 24% along c, a contrast of 6 points.", "The absorption of a small sphere of it in water has no strong, clear peak between 0.5 and 5 eV, but rises to 32 μm² per μm³ by 5 eV. The sphere's plasmon needs ε₁ near −3.5 and a small ε₂.", "From 1.67 eV to 1.79 eV, ε₁ is negative for one polarisation and positive for another. But to count as hyperbolic it has to be larger in size than ε₂ in both, and no such range is 0.05 eV wide. Within that stretch it comes nearest at 1.72 eV, where ε is −0.22 + 9.2i across c and 7.8 + 1.7i along c.", "The remaining notes are on the crystal's structure and ground state.", "The ground state's bands, in r²SCAN, touch or overlap only slightly, and that functional can close a real gap."]}, "run_times": {"this_property": ["r²SCAN single point with independent-particle optics (10 atoms, 432 k-points, 78 bands, k·p interpolation between the k-points): 42 s on 4 vCPUs (AMD EPYC)."]}}